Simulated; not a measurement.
{"formula": "NiPd3Pt4", "space_group": "C2/m", "property": "magnetic ground state among collinear orders", "method": {"name": "r²SCAN", "program": "dft", "known_error": "On metals of V to Ni other than oxides and halides in our tests, it told rightly whether a magnet has a net moment or is an antiferromagnet in 82 of 96, made strong magnets' net moments 14% too large on average, and gave moments to 13 of 22 that have no magnetic order. Its competing phases and elements may have used any of our builds. Put on one zero, their energies agreed within 0.13 meV per atom in nine of ten, but about one magnetic run in fifty ended in another state."}, "notes": ["The moments are spins alone, and a site's is that within a sphere whose radius is about 0.4 of its atom's shortest bond.", "A label such as Pd1 counts that element's sites, in the structure's order.", "The values with spin–orbit coupling rest on a further run, with no atom moved and the spins started along c. All the others leave it out.", "Moments that are too large can reverse the polarisation's sign, as they do in iron.", "In our tests r²SCAN made most magnetic metals' net moments too large, a few by over half. A weak moment can be several times too large, and even a large one may not be real."], "caution": "Some of these results are doubtful; see the notes after them.", "structure": {"cell": {"a": 8.737, "b": 3.872, "c": 7.775, "beta": 116.67}, "sites": [["Ni", "2a", 0, 0, 0], ["Pd", "2c", 0, 0, 0.5], ["Pd", "4i", 0.4985, 0, 0.7551], ["Pt", "4i", 0.247, 0, 0.368], ["Pt", "4i", 0.2516, 0, 0.8789]], "relaxed_in": "r²SCAN", "starting_structure": "a calculated one from the Alexandria database"}, "values": {"magnetic_order": "ferromagnetic", "kind_of_order_is_decided_in_this_method": true, "net_moment_μB_per_formula_unit": 2.87, "magnetisation_T": 0.28, "site_moments_μB": {"Ni": 1.18, "Pd1": 0.22, "Pd2": 0.23, "Pt1": 0.26, "Pt2": 0.3}, "spin_polarisation_at_fermi_level_percent": -22, "with_spin_orbit": {"sizes_of_spin_moments_μB": {"Ni": 1.13, "Pd": 0.15, "Pt": 0.22}, "net_spin_moment_μB_per_formula_unit": 2.32}, "without_it_on_the_same_k_points": {"sizes_of_spin_moments_μB": {"Ni": 1.18, "Pd": 0.21, "Pt": 0.27}, "net_spin_moment_μB_per_formula_unit": 2.76}, "list_of_orders": [{"order": "parallel spins", "energy_meV_per_magnetic_atom": 0}, {"order": "spins opposed in none of the Ni–Ni pairs at 3.87 Å, none at 4.78 Å and 1/4 at 7.27 Å", "energy_meV_per_magnetic_atom": 6.1}, {"order": "spins opposed in none of the Ni–Ni pairs at 3.87 Å, none at 4.78 Å and half at 7.27 Å", "energy_meV_per_magnetic_atom": 16.0}, {"order": "spins opposed in none of the Ni–Ni pairs at 3.87 Å, all at 4.78 Å and half at 7.27 Å", "energy_meV_per_magnetic_atom": 27}, {"order": "spins opposed in all of the Ni–Ni pairs at 3.87 Å, half at 4.78 Å and half at 7.27 Å", "energy_meV_per_magnetic_atom": 46}]}, "ground_state": {"method": "r²SCAN", "program": "dft", "energy_above_hull_meV_per_atom": 28}, "notes_on_the_results": {"notes": ["By their coarse meshes of k-points, the list's energies can be several meV off.", "The polarisation is averaged over about 0.1 eV, and is negative since it favours the minority spin.", "This is the lowest state found from nine collinear starts. The list's distances and energies, per Ni, are from rougher runs with fewer k-points, on the structure relaxed from parallel spins. With the two compared states relaxed and with the full k-points, the best other state of short period (spins opposed in none of the pairs at 3.87 Å, none at 4.78 Å and half at 7.27 Å) lies 19.1 meV per Ni higher. An order that turns over less often, as with two layers up and two down, or unevenly, as with one spin in four, lies closer to parallel spins, at +8.5 meV per Ni with the full k-points, but isn't counted as the best other state. The list leaves out further states, from +35 up."]}}